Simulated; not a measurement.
{"formula": "La3Cu2Ge4", "space_group": "C2/m", "property": "relaxed structure and formation energy", "method": {"name": "r²SCAN", "program": "dft", "known_error": "On alloys and other crystals with few anions or none in our tests, it missed measured formation enthalpies by 0.05 eV per atom and volumes by 1.5% on average. Its competing phases and elements may have used any of our builds. Put on one zero, their energies agreed within 0.13 meV per atom in nine of ten, but about one magnetic run in fifty ended in another state."}, "notes": ["A learned potential took the relaxation's first steps, and DFT finished it. No distortion of lower symmetry was looked for, except any that an order of spins or orbitals brings, so the crystal may be unstable against one.", "The hull is built from a list of measured and predicted phases of these elements, in the same method. Most of those were relaxed by a learned potential and then loosely by DFT, which in a few left the potential's cell as it was.", "In our tests the cohesive energies of 22 transition metals missed by 0.4 eV per atom on average, and a compound carries its elements' errors in proportion.", "The states at the Fermi level are averaged over about 0.1 eV.", "A label such as La1 counts that element's sites, in the structure's order.", "The formation energy is relative to double hcp La, fcc Cu and diamond Ge.", "Our list of phases has no other structure of this formula, so none was compared."], "values": {"formation_energy_eV_per_atom": -0.818, "energy_above_hull_meV_per_atom": 0, "cohesive_energy_eV_per_atom": 4.72, "band_gap_eV": 0.0, "states_at_fermi_level_per_eV_per_atom": 0.47, "unenhanced_sommerfeld_coefficient_mJ_per_K2_per_mol_of_atoms": 1.1, "density_g_per_cm3": 6.85, "volume_Å3_per_atom": 22.46, "magnetic_order": "none", "dimensions_of_bonding": 3, "is_polar": false, "nearest_neighbours_Å": {"Cu–Ge": 2.38, "La–Cu": 3.17, "La–Ge": 3.22}, "neighbours": {"La1": "8 Ge (4 at 3.22, 2 at 3.23 and 2 at 3.36 Å) and 4 Cu at 3.30 Å", "La2": "4 Cu (1 at 3.17, 1 at 3.21 and 2 at 3.34 Å) and 8 Ge at 3.25 to 3.31 Å", "Cu": "3 Ge (1 at 2.38 and 2 at 2.39 Å) and 6 La at 3.17 to 3.34 Å", "Ge1": "2 Cu at 2.39 Å, 1 Ge at 2.57 Å and 6 La at 3.23 to 3.28 Å", "Ge2": "1 Cu at 2.38 Å, 2 Ge at 2.56 Å and 6 La at 3.22 to 3.36 Å"}, "lowest_mixture_of_other_formulas": [{"formula": "La2CuGe3", "space_group": "Fmmm", "share_of_atoms": 0.667, "formation_energy_eV_per_atom": -0.825, "structure_is_from": "Alexandria"}, {"formula": "LaCuGe", "space_group": "P6_3/mmc", "share_of_atoms": 0.333, "formation_energy_eV_per_atom": -0.743, "structure_is_by_analogy": true}], "energy_above_that_mixture_meV_per_atom": -20}, "structure": {"cell": {"a": 11.361, "b": 4.254, "c": 8.473, "beta": 99.16}, "sites": [["La", "2a", 0, 0, 0], ["La", "4i", 0.339, 0, 0.3331], ["Cu", "4i", 0.3904, 0, 0.7171], ["Ge", "4i", 0.0622, 0, 0.3859], ["Ge", "4i", 0.2852, 0, 0.9379]], "relaxed_in": "r²SCAN", "before_relaxation": {"source": "a calculated one, made by putting other elements into a structure from the Materials Project or the Crystallography Open Database and relaxing it with the learned potential PET-OMat", "space_group": "C2/m", "cell": {"a": 11.355, "b": 4.27, "c": 8.517, "beta": 99.8}, "sites": [["La", "2a", 0, 0, 0], ["La", "4i", 0.3388, 0, 0.3336], ["Cu", "4i", 0.3902, 0, 0.7175], ["Ge", "4i", 0.0625, 0, 0.3865], ["Ge", "4i", 0.2865, 0, 0.9398]]}}, "notes_on_the_results": {"notes": ["The relaxed crystal is itself among the listed phases, one from Alexandria.", "No lower state came from starting with parallel or opposed spins."]}, "run_times": {"relaxation_and_ground_state": ["The learned potential PET-MAD, first guess at the structure, which DFT may not use (9 atoms): 17 s on 4 vCPUs (AMD EPYC).", "r²SCAN single point, 13 runs: from 9 s (9 atoms, 192 k-points, light settings) to 69 s (18 atoms, 96 k-points, spin-polarised, light settings) on 4 vCPUs, summing to 6.9 min.", "r²SCAN single point (18 atoms, 96 k-points, spin-polarised, light settings): 20 s on 16 vCPUs (AMD EPYC).", "r²SCAN relaxation (9 atoms, 200 k-points, 6 steps): 32 s on 4 vCPUs (Intel Xeon 6975P-C).", "r²SCAN single point with band energies (9 atoms, 240 k-points, bands at 347 k-points): 3 s on one H100 GPU.", "Together these used 36 vCPU-minutes and 3 s of an H100."]}}